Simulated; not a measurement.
{"formula": "Ca3Ir2As4", "space_group": "C2/m", "property": "band gap", "method": {"name": "HSE06, without phonons or spin–orbit coupling, but for the values that name the coupling", "program": "dft", "known_error": "In our tests HSE06 closed several narrow gaps, of up to 0.3 eV, and an optical one of 0.75 eV. A zero can also be false where the real crystal has a lower symmetry."}, "values": {"band_gap_eV": 0.0, "band_gap_with_spin_orbit_eV": 0.0}, "structure": {"cell": {"a": 11.388, "b": 4.265, "c": 8.623, "beta": 113.78}, "sites": [["Ca", "2a", 0, 0, 0], ["Ca", "4i", 0.3751, 0, 0.2863], ["Ir", "4i", 0.3085, 0, 0.6223], ["As", "4i", 0.0942, 0, 0.3905], ["As", "4i", 0.3009, 0, 0.9035]], "relaxed_in": "r²SCAN", "starting_structure": "a calculated one from the Alexandria database"}, "ground_state": {"method": "r²SCAN", "program": "dft", "energy_above_hull_meV_per_atom": 100, "band_gap_eV": 0.0, "band_gap_with_spin_orbit_eV": 0.0, "magnetic_order": "none"}, "notes_on_the_results": {"notes": ["When HSE06 is made self-consistent with spin–orbit coupling, there is still no gap."]}, "run_times": {"this_property": ["HSE06 single point with band energies (9 atoms, 100 k-points, bands at 8 k-points): 27 s on 16 vCPUs (AMD EPYC).", "r²SCAN+SOC single point with band energies (9 atoms, 144 k-points, with a search for the band edges over many further k-points): 34 s on 16 vCPUs (AMD EPYC).", "HSE06+SOC single point with band energies (9 atoms, 100 k-points, bands at 4 k-points): 2.6 min on 32 vCPUs (AMD EPYC).", "Together these used 1.7 vCPU-hours."]}}